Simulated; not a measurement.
{"formula": "SrSn(PO4)2", "space_group": "C2/c", "property": "point defect", "of": {"defect": "Sb on Sn's site"}, "method": {"name": "r²SCAN supercell at one k-point, searched from several starting structures in PBEsol, relaxed in VASP, given its energies by single points in our DFT code, corrected for its size, and set against HSE06's band edges", "program": "VASP 6.6.1 for the supercells' structures, with our DFT code for their energies, our DFT code for the band edges and the permittivity, and pydefect 0.10.1 for the correction", "known_error": "Twenty donors' levels were 0.15 eV from measured ones on average, but the seven deeper than 0.1 eV were 0.4 off and the worst 1.4; formation energies were 0.5 eV off for Schottky and Frenkel pairs, nearly all in halides, and a like calculation of neutral oxygen vacancies was 0.8 eV off. All those tests but the oxygen vacancies' had VASP's energies for the supercells, and not our DFT code's. The cells weren't relaxed again in our DFT code, which would usually change the energies only slightly. A capture's relaxation and emission peak are more sensitive to that."}, "notes": ["Charges from +1 to −1 were calculated, in a supercell of 96 atoms whose images lie 9.7 Å apart. There, at one mean-value k-point, away from Γ, VASP relaxed eleven defect structures with PBEsol, and then, with r²SCAN, the best at each charge that the defect held. A relaxation stops, often at its first step in the second functional, once it is predicted to gain under 4 meV more in the first or 8 meV in the second, and that gain is counted. One that runs out of steps may have up to 50 meV left. The size correction (after Kumagai and Oba) uses a static permittivity of 6.5 to 9.5 by axis.", "The remaining notes are on the crystal's structure and ground state.", "The gap in r²SCAN is typically 20 to 30% too narrow, by our tests."], "caution": "Some of these results are doubtful; see the notes after them.", "structure": {"cell": {"a": 16.746, "b": 5.24, "c": 8.133, "beta": 115.98}, "sites": [["Sr", "4e", 0, 0.6796, 0.25], ["Sn", "4c", 0.25, 0.25, 0], ["P", "8f", 0.1416, 0.2383, 0.258], ["O", "8f", 0.0513, 0.2801, 0.1012], ["O", "8f", 0.1416, 0.0197, 0.8544], ["O", "8f", 0.1584, 0.459, 0.3983], ["O", "8f", 0.2209, 0.2297, 0.2127]], "relaxed_in": "r²SCAN", "starting_structure": "a measured one from the Crystallography Open Database"}, "values": {"host_band_gap_eV": 5.83, "stable_charges": [1, -1], "transition_levels": [{"charges": "+1/-1", "above_valence_band_eV": 3.56, "below_conduction_band_eV": 2.27}], "formation_energy_with_fermi_level_at_valence_band_top_eV": {"+1": -2.62, "0": 1.16, "-1": 4.5}, "formation_energy_with_fermi_level_in_mid_gap_eV": 0.29, "growth_for_these_energies": {"favours_the_defect": "most", "chemical_potentials_from_elements_at_0_K_eV": {"Sb": -2.1, "Sn": -3.57}, "in_equilibrium_with": ["solid Sr₂P₂O₇ from the Materials Project", "solid SbPO₄ from the Materials Project", "solid SbO(PO₄) from the Materials Project"]}, "capture_of_a_carrier": {"charge_before": -1, "captures": "hole", "zero_phonon_line_eV": 3.33, "relaxation_energy_eV": 1.46, "mean_phonon_energy_meV": 69, "huang_rhys_factor": null, "classical_barrier_to_nonradiative_capture_eV": 0.6, "emission_peak_if_radiative_eV": 1.88, "emission_width_at_300_K_eV": 0.8}}, "ground_state": {"method": "r²SCAN", "program": "our DFT code", "energy_above_hull_meV_per_atom": 0, "magnetic_order": "none"}, "notes_on_the_results": {"notes": ["Aligned by the mean electrostatic potential, HSE06's valence-band top lies 0.84 eV below r²SCAN's, and its conduction-band bottom 0.30 eV above r²SCAN's, whose gap is 4.69 eV with the supercell's settings. These values leave out spin–orbit coupling, which hardly changes the ground state's gap. Unless it is said below, a deep level stays put while those edges move, so its depth changes by that edge's shift.", "The formation energies and levels are from single points in our DFT code with r²SCAN, at the same k-point, on the structures that VASP relaxed: the perfect cell's and the defect's at charges of +1, 0 and −1. The elements' energies are our DFT code's too, as the chemical potentials are. The structures, the spins, the orbitals that decide which states count and the relaxation that follows a capture are VASP's. So are r²SCAN's own gap and band edges above, and the energy by which the perfect crystal traps a carrier, which therefore compares only roughly with the energies here.", "The level (+1/−1) takes more than one electron at once (negative U), and there the charge 0 lies 0.23 eV higher.", "At a charge of +1, it has 6 O at 1.93 to 1.99 Å, where Sn had 6 O at 2.00 to 2.07 Å. At a charge of −1, it has 6 O at 2.12 to 2.51 Å, where Sn had 6 O at 2.00 to 2.07 Å.", "At a charge of −1 the defect can capture a hole from the valence-band top, which frees 3.33 eV. The atoms then move, by 6.1 amu^½ Å in mass-weighted distance, and give 1.46 eV to phonons, so the emission peaks at 1.88 eV. Of that relaxation, 0.39 eV is the correction for the cell's size, mostly for the ions' polarisation beyond it. The motion and its forces are only those within the cell. By the forces that set off that motion, the phonons' mean energy is 69 meV, and so the Huang–Rhys factor is 21. That makes the band 0.75 eV wide at half its height in the cold, and 0.80 eV at 300 K. The two states' parabolas cross 0.60 eV up, which is the classical barrier to capture without light. Any error in HSE06's gap passes into these energies. This capture is at the level (0/−1), 3.33 eV above the valence-band top and 2.49 eV below the conduction-band bottom. That isn't among the levels above, since the state at a charge of 0 misses being stable by 0.23 eV where it comes nearest. In that state, with one unpaired electron and 35% of the atoms' spin on one Sb, it has 6 O at 2.06 to 2.14 Å, where Sn had 6 O at 2.00 to 2.07 Å. Stiff modes rule the phonons' mean energy, and far softer ones the atoms' motion, so that Huang–Rhys factor can't be trusted. The hole is taken from its band's edge, though by this method it first traps itself in this crystal, by 0.99 eV, which would lower the zero-phonon line by as much. In our tests in GaN, this method's emission peaks were 0.15 to 0.9 eV too low.", "O₂ is taken as no richer than at 1000 K and 1 bar, and all else is at 0 K. With the Fermi level less than 2.62 eV above the valence-band top, or less than 1.33 eV below the conduction-band bottom, its energy is below zero, so it would form until it had pushed the Fermi level back.", "Only the nearest neighbours are listed, so longer bonds may be left out. HSE06 often makes so wide a gap too narrow, by a few tenths of an eV or, in the widest, by over 2 eV, so levels may lie further from one edge or both than is given, and one just inside the true gap may be missed. The edges' error also passes into the formation energies of charged states, and of those with a shallow or localised carrier."]}, "run_times": {"this_property": ["Our DFT code, r²SCAN single point (24 atoms, 36 k-points): 17 s on 4 vCPUs (AMD EPYC).", "Our DFT code, HSE06 single point (24 atoms, 16 k-points): 40 s on 16 vCPUs (AMD EPYC).", "Our DFT code, r²SCAN single point with band energies (24 atoms, 72 k-points, bands at 4 k-points): 8 s on 16 vCPUs (AMD EPYC).", "Our DFT code, r²SCAN DFPT Γ-point phonons, permittivity and Born charges with their ground state (24 atoms, 36 k-points, further k-points of its own for the field's response): 44 s on 16 vCPUs (AMD EPYC).", "pydefect, finite-size charge corrections, 11 runs: 2 to 4 s each on 4 vCPUs, summing to 28 s.", "Our DFT code, r²SCAN single point, 4 runs (96 atoms, 1 k-point): from 42 s (charged cell) to 82 s (spin-polarised) on 4 vCPUs (Intel Xeon), summing to 3.5 min.", "Its runs, timed or not, include those on the perfect crystal, and any on an element, but not those behind its hull of competing phases."]}}